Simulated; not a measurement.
{"formula": "Cs2PbCd2Te4", "space_group": "C2/m", "property": "effective masses", "method": {"name": "r²SCAN+rVV10 without spin–orbit coupling or phonons, as the bare bands' conductivity masses, averaged over each edge's carriers at 300 K", "program": "The DFT code and BoltzTraP2 26.3.1", "known_error": "Without spin–orbit coupling, masses in compounds of Tl, Pb, Bi, Po or At can be far off, and in our tests on two lead chalcogenides were about four times the measured ones or more."}, "notes": ["A carrier's mass is the harmonic mean over directions.", "The distance to the next band is the least at one k-point, among the states within 0.1 eV of the edge.", "Spin–orbit coupling on its heavy atoms can change the masses markedly.", "Coordinates of k are in the reciprocal axes of the conventional cell.", "The remaining notes are on the crystal's structure and ground state.", "Without spin–orbit coupling, the gap in r²SCAN+rVV10 of a compound of Pb, Bi or Po can be far wider than the real one, as it is in PbTe and Bi₂Te₃.", "With spin–orbit coupling a gap in r²SCAN+rVV10 is usually too narrow, so it needn't be nearer the real one than the gap without."], "values": {"electron_mass_mₑ": 0.45, "electron_masses_by_direction_mₑ": {"at 3° from a": 0.26, "along b": 0.37, "at 3° from the normal to the ab plane": 12}, "electron_density_of_states_mass_mₑ": 0.87, "effective_density_of_conduction_states_at_300_K_per_cm3": 2e+19, "conduction_bottom_at": "zone-boundary point k = (0, 0, 0.5)", "distance_to_the_next_conduction_band_eV": 0.32, "hole_mass_mₑ": 0.96, "hole_masses_by_direction_mₑ": {"along b": 0.47, "along c": 1.1, "normal to the bc plane": 20}, "hole_density_of_states_mass_mₑ": 3.0, "effective_density_of_valence_states_at_300_K_per_cm3": 1.3e+20, "valence_top_at": "near k = (1, 0.2, −0.5)", "distance_to_the_next_valence_band_eV": 0.46}, "structure": {"cell": {"a": 17.379, "b": 4.684, "c": 8.93, "beta": 108.76}, "sites": [["Cs", "4i", 0.1288, 0, 0.553], ["Pb", "2a", 0, 0, 0], ["Cd", "4i", 0.3309, 0, 0.0247], ["Te", "4i", 0.2021, 0, 0.1763], ["Te", "4i", 0.4851, 0, 0.2442]], "relaxed_in": "r²SCAN+rVV10", "starting_structure": "a calculated one from the Alexandria database"}, "ground_state": {"method": "r²SCAN+rVV10", "program": "dft", "energy_above_hull_meV_per_atom": 0, "magnetic_order": "none"}, "run_times": {"this_property": ["r²SCAN+rVV10 single point with band energies, 6 runs (9 atoms, 36 k-points): from 8 s (bands at 50 k-points) to 27 s (bands at 260 k-points) on 16 vCPUs, summing to 85 s.", "BoltzTraP2, band interpolation and Boltzmann transport (9 atoms, 4 bands, 820 irreducible k-points): 33 s on 4 vCPUs (AMD EPYC).", "Together these used 25 vCPU-minutes."]}}